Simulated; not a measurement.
{"formula": "Y(CN2)F", "space_group": "Cmcm", "property": "lattice thermal conductivity", "of": {"temperature_K": 600}, "method": {"name": "the phonons' Boltzmann equation with three-phonon, four-phonon and isotope scattering, and wave-like tunnelling between branches, on forces from r²SCAN", "program": "The DFT code, phono3py 4.13 and FourPhonon 1.3, with our own scripts for the force constants", "known_error": "In our test of r²SCAN near 300 K on 7 crystals with such strongly damped phonons, it was typically a factor of 1.4 from the measured value, and mostly too low."}, "notes": ["The crystal is taken as perfectly ordered, and any mixing of its elements on one kind of site, as in a solid solution, would usually lower the conductivity, and greatly if their masses differ widely.", "The conductivity is a mean over directions, for the perfect lattice as it is at 0 K, whether or not that survives to this temperature.", "The force constants were fitted to the forces in 128 randomly displaced supercells, with Born charges found by perturbation theory with r²SCAN.", "The strongest bonds set the cubic forces' share, which says little of a loosely held atom.", "The carriers' medians are weighted by the heat that each mode carries, and that of the free path needn't be the product of the other two. These medians follow whichever modes still carry the heat, so more scattering can raise them.", "Branches are counted from the lowest at each wavevector.", "The phonons' mesh has 910 wavevectors, and a listed mode's share of the heat is that of all its equivalent wavevectors together. The modes nearest Γ also stand for the longer waves that the mesh misses, so their shares, and those of the lowest frequencies, depend on the mesh.", "Tunnelling between branches is in the conductivity, and is left out of the shares of the heat and of the medians.", "Wavevectors q are in the reciprocal axes of the conventional cell. After ≡ comes the shortest equivalent one.", "The remaining notes are on the crystal's structure and ground state.", "The gap in r²SCAN is typically 20 to 30% too narrow, by our tests."], "caution": "Some of these results are doubtful; see the notes after them.", "values": {"conductivity_W_per_m_K": 3.5, "conductivity_by_axis_W_per_m_K": {"a": 4.5, "b": 2.6, "c": 3.3}, "isotopically_pure_conductivity_W_per_m_K": 3.5, "conductivity_in_100_nm_grains_W_per_m_K": 3.0, "conductivity_by_axis_within_one_100_nm_grain_W_per_m_K": {"a": 3.8, "b": 2.4, "c": 3.0}, "frequency_below_which_heat_is_carried_in_100_nm_grains_cm-1": {"50%": 106, "90%": 270}, "percent_of_heat_by_the_lowest_three_branches_in_100_nm_grains": 57, "lattice_thermal_diffusivity_mm2_per_s": 1.2, "isochoric_heat_capacity_MJ_per_m3_K": 3.01, "heat_carriers": {"median_free_path_nm": 7.3, "median_speed_km_per_s": 3.4, "median_lifetime_ps": 2.0, "percent_of_heat_capacity_that_carries_half_the_heat": 1.7}, "frequency_below_which_heat_is_carried_cm-1": {"50%": 94, "90%": 254}, "percent_of_heat_by_frequency_cm-1": {"0 to 50": 17, "50 to 100": 35, "100 to 150": 18, "150 to 200": 12, "200 to 250": 7, "250 to 300": 4, "300 to 350": 3, "over 350": 3}, "percent_of_heat_by_branch": {"1": 19, "2": 19, "3": 24, "4": 6, "5": 9, "6": 6, "7 to 30": 16}, "modes_that_carry_the_most_heat": [{"branch": 3, "at": "q = (1/13, 0, 0)", "equivalent_wavevectors": 2, "frequency_cm-1": 51, "speed_km_per_s": 6.9, "lifetime_ps": 20, "percent_of_heat": 4.8}, {"branch": 3, "at": "q = (1/13, 1/5, 0)", "equivalent_wavevectors": 4, "frequency_cm-1": 62, "speed_km_per_s": 6.1, "lifetime_ps": 7.3, "percent_of_heat": 2.3}, {"branch": 3, "at": "q = (1/13, 1/5, 1/7)", "equivalent_wavevectors": 8, "frequency_cm-1": 76, "speed_km_per_s": 6.1, "lifetime_ps": 3.7, "percent_of_heat": 2.0}, {"branch": 3, "at": "q = (1/13, 0, 1/7)", "equivalent_wavevectors": 4, "frequency_cm-1": 66, "speed_km_per_s": 6.7, "lifetime_ps": 4.5, "percent_of_heat": 1.6}, {"branch": 2, "at": "q = (1/13, 1/5, 1/7)", "equivalent_wavevectors": 8, "frequency_cm-1": 46, "speed_km_per_s": 3.7, "lifetime_ps": 6.7, "percent_of_heat": 1.3}, {"branch": 2, "at": "q = (1/13, 0, 1/7)", "equivalent_wavevectors": 4, "frequency_cm-1": 36, "speed_km_per_s": 3.6, "lifetime_ps": 12, "percent_of_heat": 1.3}, {"branch": 3, "at": "q = (0, 0, 1/7)", "equivalent_wavevectors": 2, "frequency_cm-1": 39, "speed_km_per_s": 6.0, "lifetime_ps": 8.4, "percent_of_heat": 1.3}, {"branch": 3, "at": "q = (0, 1/5, 1/7)", "equivalent_wavevectors": 4, "frequency_cm-1": 58, "speed_km_per_s": 5.8, "lifetime_ps": 4.7, "percent_of_heat": 1.3}], "heat_capacity_weighted_anharmonic_linewidth_percent_of_frequency": 4.7, "cubic_forces_at_classical_thermal_displacements_percent_of_harmonic": 21, "four_phonon_percent_of_heat_carrying_phonons_scattering": 14, "tunnelling_percent_of_conductivity": 15}, "structure": {"cell": {"a": 3.49, "b": 9.076, "c": 7.433}, "sites": [["Y", "4c", 0, 0.2688, 0.25], ["C", "4a", 0, 0, 0], ["N", "8f", 0, 0.127, 0.5543], ["F", "4c", 0, 0.612, 0.25]], "relaxed_in": "r²SCAN", "starting_structure": "a calculated one from the Alexandria database"}, "ground_state": {"method": "r²SCAN", "program": "dft", "energy_above_hull_meV_per_atom": 17, "magnetic_order": "none"}, "notes_on_the_results": {"notes": ["The conductivity would be 24% higher without four-phonon scattering, and unchanged in the relaxation-time approximation.", "Our own correction for the longest sound waves, which phono3py's mesh samples poorly, gives 9% of the conductivity.", "The grains' walls are taken to scatter every phonon. The conductivity in grains includes 0.54 W/(m K) of tunnelling, which was calculated again with the walls' scattering added to the modes' widths. The values by axis within one grain include tunnelling.", "Tunnelling isn't calculated again for the mean values without four-phonon scattering and with one isotope of each element, but is held at 0.54 W/(m K).", "By the fitted force constants, the lowest optical mode at Γ is 131 cm⁻¹, moving the atoms mostly along a, with 90% of its kinetic energy on Y; and the lowest mode of the waves that double the cell, at the zone-boundary point q = (1, 0, 0) ≡ (0, 1, 0), is 76 cm⁻¹, moving the atoms mostly along b, with 69% of its kinetic energy on Y and 21% on F. A mode can be low because its atoms are heavy, so these shares needn't show which atom is held most loosely.", "At 600 K its phonons are strongly damped. Heat then also shifts their frequencies, which is left out, and can change the value by a third or more.", "A separate calculation of its harmonic spectrum, by frozen waves, found no imaginary mode at its own wavevectors."]}, "run_times": {"this_property": ["Drawing of randomly displaced supercells: 1 s on 4 vCPUs (AMD EPYC).", "r²SCAN single point, 128 runs: from 6 s (30 atoms, 8 k-points) to 48 s (50 atoms, 2×2×2 k-mesh) on 4 vCPUs, summing to 28 min.", "r²SCAN single point, 4 runs (50 atoms, 12 k-points): 7 to 12 s each on 16 vCPUs, summing to 37 s.", "r²SCAN DFPT permittivity and Born charges with their ground state (10 atoms, 80 k-points, further k-points of its own for the field's response): 11 s on 16 vCPUs (AMD EPYC).", "phono3py and FourPhonon, phonon Boltzmann transport with three-phonon scattering and randomly sampled four-phonon processes, after a fit of force constants to given forces (10 atoms, 910 three-phonon q-points): 2.9 min on 16 vCPUs (AMD EPYC).", "Together these used 2.8 vCPU-hours."]}}